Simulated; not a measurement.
{"formula": "LaTe3", "space_group": "Cmcm", "property": "relaxed structure and ground state", "method": {"name": "r²SCAN+D4", "program": "dft", "in_general": "The crystal is relaxed with density functional theory in a plane-wave PAW code, using r²SCAN+D4, with spin. That is r²SCAN, a meta-GGA functional, with the D4 correction for dispersion forces. DFT starts from a learned potential's guess (PET-MAD or PET-OMat) where that lies near the starting structure, and from the starting structure too where the guess goes far. A few collinear magnetic orders are tried wherever a moment survives, and the relaxation keeps the starting symmetry unless such an order lowers it. All this is at 0 K, for perfectly ordered crystals, without zero-point energy, spin–orbit coupling or a Hubbard U. D4 adds an attraction between pairs of atoms, whose strength goes by their elements, their numbers of neighbours and their estimated charges, and a term for triples. For many elements the pairs' strength can change abruptly with the number of neighbours, which put steps of up to 40 meV per atom in the energies of their measured crystals as we scaled the cells. Such steps turned up with Be, Na, Mg, K, Ca, Cr, Mn, Fe, Co, Ni, Rb, Sr, Tc, Ru, Pd, In, Sn, Cs, Ba, Eu, Re, Os, Tl and Pb, though seldom with some of them. Smaller ones, of up to about 7 meV per atom, also turned up with some of the other elements, most often Mo and W."}, "values": {"volume_Å3_per_atom": 32.61, "density_g_per_cm3": 6.64, "formation_energy_eV_per_atom": -1.253, "band_gap_eV": 0.0, "magnetic_order": "none"}, "structure": {"cell": {"a": 4.402, "b": 26.785, "c": 4.425}, "sites": [["La", "4c", 0, 0.1697, 0.25], ["Te", "4c", 0, 0.2954, 0.25], ["Te", "4c", 0, 0.5714, 0.25], ["Te", "4c", 0, 0.9285, 0.25]], "relaxed_in": "r²SCAN+D4", "starting_structure": "a calculated one from the Materials Project", "before_relaxation": {"space_group": "Cmcm", "cell": {"a": 4.428, "b": 27.172, "c": 4.431}, "sites": [["La", "4c", 0, 0.1705, 0.25], ["Te", "4c", 0, 0.295, 0.25], ["Te", "4c", 0, 0.5734, 0.25], ["Te", "4c", 0, 0.9265, 0.25]]}}, "notes_on_the_results": {"notes": ["Relaxed LaTe₃: space group Cmcm, 8 atoms in the primitive cell, 32.61 Å³ per atom, 6.64 g/cm³", "Neighbours: La has 9 Te at 3.26 to 3.44 Å. Te1 has 5 La (4 at 3.26 and 1 at 3.37 Å). Te2 has 4 Te at 3.12 Å and 2 La at 3.43 Å. Te3 has 4 Te at 3.12 Å and 2 La at 3.44 Å.", "The strongest bonds, judged by their lengths, form layers, and the shortest contact between those is Te–Te at 4.42 Å.", "Formation energy: −1.253 eV per atom, from double hcp La (space group P6_3/mmc) and trigonal Te (space group P3_121).", "Magnetism: no moments. No lower state came from starting with parallel spins.", "Band gap (r²SCAN+D4): none, so it is a metal. The density of states at the Fermi level, averaged over about 0.1 eV, is 0.20 per eV per atom."]}, "run_times": {"this_calculation": ["r²SCAN+D4 single point, 4 runs (8 atoms): from 12 s (120 k-points, light settings) to 15 s (120 k-points, spin-polarised, light settings) on 4 vCPUs, summing to 54 s.", "r²SCAN+D4 relaxation, 2 runs (8 atoms, 7 steps): 20 s (144 k-points) and 22 s (336 k-points) on 16 vCPUs (Intel Xeon).", "r²SCAN+D4 single point with band energies (8 atoms, 243 k-points, bands at 182 k-points): 12 s on 16 vCPUs (Intel Xeon).", "Together these used 18 vCPU-minutes."]}}